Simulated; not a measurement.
{"formula": "Cs2LiNpCl6", "space_group": "Fm-3m", "property": "relaxed structure and formation energy", "method": {"name": "r²SCAN+U (U = 1 eV on Np)", "program": "dft", "known_error": "On 18 oxides and halides of Np and Pu in our tests, each left out of the fit of its elements' energies, it missed measured formation enthalpies by 0.04 eV per atom on average, but, partly against estimated enthalpies, it put some halides 0.05 to 0.27 too low."}, "notes": ["A learned potential took the relaxation's first steps, and DFT finished it. No distortion of lower symmetry was looked for, except any that an order of spins or orbitals brings, so the crystal may be unstable against one.", "The values with spin–orbit coupling rest on a further run, with no atom moved and the spins started along c. All the others leave it out.", "The hull is built from a list of measured and predicted phases of these elements, in the same method. Most of those were relaxed by a learned potential and then loosely by DFT, which in a few left the potential's cell as it was.", "The energies of the metals with a U, and of O₂, F₂ and Cl₂, each have a shift that is fitted to measured formation enthalpies.", "In our tests on halides, partly against estimated enthalpies, the method favoured trivalent Np too much, by up to 0.25 eV per atom, which bears on the energy above the hull.", "The formation energy is relative to bcc Cs, bcc Li, Np's fitted energy and Cl₂'s fitted energy.", "Our list of phases has no other structure of this formula, so none was compared.", "The moments on neptunium are the spins alone, without the orbital moment, which opposes the spin and is usually as large or larger. The real moments on neptunium, and their order, may be quite different, or they may vanish.", "Neptunium has no stable isotope, so this crystal is radioactive.", "The formation energy isn't corrected for spin–orbit coupling.", "In our tests on NpO₂ and PuO₂, the gap in r²SCAN+U was 0.9 to 1.4 eV too narrow (against the measured gaps in McCleskey et al., J. Appl. Phys. 113, 013515, 2013).", "With spin–orbit coupling a gap in r²SCAN+U is usually too narrow, so it needn't be nearer the real one than the gap without.", "r²SCAN+U can choose the wrong magnetic order, or give one to a crystal that really has none."], "caution": "Some of these results are doubtful; see the notes after them.", "values": {"formation_energy_eV_per_atom": -2.335, "energy_above_hull_meV_per_atom": 3, "band_gap_eV": 2.77, "gap_is_direct": false, "least_direct_gap_eV": 2.79, "density_g_per_cm3": 3.95, "volume_Å3_per_atom": 30.35, "magnetic_order": "ferromagnetic", "kind_of_order_is_decided_in_this_method": false, "net_moment_μB_per_formula_unit": 4.0, "band_gap_with_spin_orbit_eV": 2.64, "dimensions_of_bonding": 3, "is_polar": false, "nearest_neighbours_Å": {"Li–Cl": 2.6, "Np–Cl": 2.74, "Cs–Cl": 3.77}, "neighbours": {"Cs": "12 Cl at 3.77 Å [CsCl₁₂ cuboctahedron]", "Li": "6 Cl at 2.60 Å [LiCl₆ octahedron]", "Np": "6 Cl at 2.74 Å [NpCl₆ octahedron]", "Cl": "1 Li at 2.60 Å, 1 Np at 2.74 Å and 4 Cs at 3.77 Å"}, "lowest_mixture_of_other_formulas": [{"formula": "Cs2NpCl5", "space_group": "Pnma", "share_of_atoms": 0.8, "formation_energy_eV_per_atom": -2.408, "structure_is_by_analogy": true}, {"formula": "LiCl", "space_group": "Fm-3m", "share_of_atoms": 0.2, "formation_energy_eV_per_atom": -2.059, "structure_is_from": "the Materials Project"}], "energy_above_that_mixture_meV_per_atom": 3}, "structure": {"cell": {"a": 10.668}, "sites": [["Cs", "8c", 0.25, 0.25, 0.25], ["Li", "4a", 0, 0, 0], ["Np", "4b", 0.5, 0.5, 0.5], ["Cl", "24e", 0.2434, 0, 0]], "relaxed_in": "r²SCAN+U (U = 1 eV on Np)", "before_relaxation": {"source": "a calculated one from the Alexandria database", "space_group": "Fm-3m", "cell": {"a": 10.752}, "sites": [["Cs", "8c", 0.25, 0.25, 0.25], ["Li", "4a", 0, 0, 0], ["Np", "4b", 0.5, 0.5, 0.5], ["Cl", "24e", 0.2462, 0, 0]]}}, "notes_on_the_results": {"notes": ["Through its 6 Cl, Li shares corners with 6 Np. Through its 6 Cl, Np shares corners with 6 Li. That count leaves out Cs.", "The relaxed crystal is itself among the listed phases, one from Alexandria.", "The magnetic order is undecided, since the lowest states are too close to rank with confidence. The spins lie 7.5 Å or more apart and hardly couple, so they would be paramagnetic at all but the lowest temperatures.", "An order of the f orbitals strains the crystal by up to 0.6% and shifts atoms by up to 0.02 Å, which is averaged out in the structure that is given.", "Occupations of the f shells' natural orbitals, out of 1 for each spin, with U = 1 eV on Np: Np, majority 1.00 × 3, 0.99, 0.04 × 2, 0.01 and minority 0.04 × 2, 0.03, 0.01 × 3, 0.00. These 5f orbitals are found without spin–orbit coupling, which would mix them, so the real states are combinations of them.", "The electrons with a U may settle in several states, and this is the lowest that a search found in this cell. The orbitals with a U have less symmetry than the starting structure, and the atoms were free to follow.", "The band gap is indirect, from Γ to L. Both edges of the gap belong to the majority spin. The least direct gap within one spin lies at Γ."]}, "run_times": {"relaxation_and_ground_state": ["The learned potential PET-OMat, first guess at the structure, which DFT may not use (10 atoms): 9 s on 4 vCPUs (AMD EPYC).", "r²SCAN+U single point, 11 runs (spin-polarised): from 10 s (10 atoms, 16 k-points, light settings) to 55 s (10 atoms, 3×3×3 k-mesh) on 4 vCPUs (Intel Xeon), summing to 4.4 min.", "r²SCAN+U search for the lowest filling of the orbitals, 3 runs (10 atoms, 2×2×2 k-mesh, spin-polarised, light settings): 8 s to 2.3 min each on 4 vCPUs (Intel Xeon), summing to 3.5 min.", "r²SCAN+U relaxation, 3 runs (10 atoms, 3×3×3 k-mesh, spin-polarised): from 71 s (4 steps) to 95 s (6 steps) on 4 vCPUs (Intel Xeon), summing to 4.1 min.", "r²SCAN+U relaxation, 3 runs (spin-polarised, 2 steps): from 13 s (10 atoms, 128 k-points) to 29 s (10 atoms, 5×5×5 k-mesh) on 16 vCPUs, summing to 67 s.", "r²SCAN+U single point with band energies (10 atoms, 128 k-points, bands at 32 k-points, spin-polarised): 9 s on 16 vCPUs (AMD EPYC).", "r²SCAN+U single point with band energies, 2 runs (10 atoms, spin-polarised): 38 s (3×3×3 k-mesh, bands at 14 k-points) and 53 s (128 k-points, bands at 13 k-points) on 4 vCPUs (Intel Xeon).", "r²SCAN+U+SOC single point with band energies, 2 runs (10 atoms, 3×3×3 k-mesh): 1.9 min (bands at 14 k-points) and 5.4 min (with a search for the band edges over many further k-points) on 16 vCPUs (Intel Xeon).", "Together these used 3.2 vCPU-hours."]}}